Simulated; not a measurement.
{"formula": "SrPt2Sn4", "space_group": "Pnma", "property": "relaxed structure and formation energy", "method": {"name": "r²SCAN", "program": "our DFT code", "known_error": "On alloys and other crystals with few anions or none in our tests, it missed measured formation enthalpies by 0.05 eV per atom and volumes by 1.5% on average. Its competing phases and elements may have used any of our builds. Put on one zero, their energies agreed within 0.13 meV per atom in nine of ten, but about one magnetic run in fifty ended in another state."}, "notes": ["A learned potential took the relaxation's first steps, and DFT finished it. No distortion of lower symmetry was looked for, except any that an order of spins or orbitals brings, so the crystal may be unstable against one.", "The values with spin–orbit coupling rest on a further run, with no atom moved. All the others leave it out. In our tests on six compounds, our DFT code and VASP differed by 0.01 eV per atom on average in the coupling's effect on the formation energy.", "The hull is built from a list of measured and predicted phases of these elements, in the same method. Most of those were relaxed by a learned potential and then loosely by DFT, which in a few left the potential's cell as it was.", "In our tests the cohesive energies of 22 transition metals missed by 0.4 eV per atom on average, and a compound carries its elements' errors in proportion.", "The states at the Fermi level are averaged over about 0.1 eV.", "A label such as Pt1 counts that element's sites, in the structure's order.", "The formation energy is relative to fcc Sr (ferromagnetic in r²SCAN, unlike the real metal; the moments lower that metal by about 8 meV per Sr atom), fcc Pt and grey Sn.", "Our list of phases has no other structure of this formula, so none was compared.", "r²SCAN puts grey tin, the reference for Sn, about 0.1 eV per atom too far below white tin, the metal (against the real difference in Mehl et al., arXiv:2010.07168). So a metal's formation energy can be about 0.1 eV too high for each Sn atom, as our fit to measured intermetallics also finds, with a wide scatter. That changes its energy above the hull only where elemental Sn is a competing phase."], "structure": {"cell": {"a": 18.825, "b": 4.575, "c": 7.451}, "sites": [["Sr", "4c", 0.1432, 0.25, 0.0176], ["Pt", "4c", 0.2122, 0.25, 0.5338], ["Pt", "4c", 0.4671, 0.25, 0.7477], ["Sn", "4c", 0.0656, 0.25, 0.4775], ["Sn", "4c", 0.3057, 0.25, 0.235], ["Sn", "4c", 0.3185, 0.25, 0.821], ["Sn", "4c", 0.4669, 0.25, 0.3677]], "relaxed_in": "r²SCAN", "before_relaxation": {"source": "a calculated one from the Alexandria database", "space_group": "Pnma", "cell": {"a": 19.006, "b": 4.623, "c": 7.478}, "sites": [["Sr", "4c", 0.1431, 0.25, 0.016], ["Pt", "4c", 0.2131, 0.25, 0.5315], ["Pt", "4c", 0.4656, 0.25, 0.7437], ["Sn", "4c", 0.0666, 0.25, 0.4826], ["Sn", "4c", 0.3061, 0.25, 0.2328], ["Sn", "4c", 0.3184, 0.25, 0.8174], ["Sn", "4c", 0.4668, 0.25, 0.3643]]}}, "values": {"formation_energy_eV_per_atom": -0.624, "energy_above_hull_meV_per_atom": 24, "cohesive_energy_eV_per_atom": 4.37, "band_gap_eV": 0.0, "states_at_fermi_level_per_eV_per_atom": 0.46, "unenhanced_sommerfeld_coefficient_mJ_per_K2_per_mol_of_atoms": 1.07, "density_g_per_cm3": 9.86, "volume_Å3_per_atom": 22.92, "magnetic_order": "none", "formation_energy_with_spin_orbit_eV_per_atom": -0.606, "band_gap_with_spin_orbit_eV": 0.0, "states_at_fermi_level_with_spin_orbit_per_eV_per_atom": 0.45, "dimensions_of_bonding": 3, "is_polar": false, "nearest_neighbours_Å": {"Pt–Sn": 2.74, "Sr–Sn": 3.26}, "neighbours": {"Sr": "10 Sn at 3.26 to 3.72 Å and 4 Pt (2 at 3.53 and 2 at 3.56 Å) [1 more Sn at 4.28 Å]", "Pt1 and Pt2": "7 Sn at 2.74 to 2.93 Å and 2 Sr at 3.53 to 3.56 Å", "Sn1": "4 Pt (1 at 2.76, 1 at 2.79 and 2 at 2.92 Å), 5 Sn (1 at 3.17, 2 at 3.37 and 2 at 3.38 Å) and 1 Sr at 3.72 Å [1 more Sr at 4.28 Å]", "Sn2 and Sn4": "3 Pt at 2.74 to 2.84 Å, 4 Sn at 3.09 to 3.33 Å and 3 Sr at 3.26 to 3.46 Å", "Sn3": "4 Pt (2 at 2.84, 1 at 2.85 and 1 at 2.93 Å), 5 Sn (1 at 3.09, 2 at 3.33 and 2 at 3.37 Å) and 3 Sr (2 at 3.30 and 1 at 3.61 Å)"}, "lowest_mixture_of_other_formulas": [{"formula": "SrPtSn2", "space_group": "Cmcm", "share_of_atoms": 0.571, "formation_energy_eV_per_atom": -0.806, "structure_is_by_analogy": true}, {"formula": "PtSn2", "space_group": "Fm-3m", "share_of_atoms": 0.429, "formation_energy_eV_per_atom": -0.438, "structure_is_from": "the Materials Project"}], "energy_above_that_mixture_meV_per_atom": 24}, "notes_on_the_results": {"notes": ["No lower state came from starting with parallel or opposed spins."]}, "run_times": {"relaxation_and_ground_state": ["The learned potential PET-MAD, first guess at the structure, which DFT may not use (28 atoms): 11 s on 4 vCPUs (Intel Xeon).", "Our DFT code, r²SCAN single point (28 atoms, 18 k-points, spin-polarised): 68 s on 4 vCPUs (Intel Xeon).", "Our DFT code, r²SCAN single point, 10 runs: from 13 s (28 atoms, 48 k-points, light settings) to 76 s (28 atoms, 48 k-points, spin-polarised, light settings) on 16 vCPUs (Intel Xeon), summing to 7.1 min.", "Our DFT code, r²SCAN relaxation (28 atoms, 80 k-points, 6 steps): 65 s on 16 vCPUs (Intel Xeon).", "Our DFT code, r²SCAN single point with band energies (28 atoms, 84 k-points, bands at 102 k-points): 90 s on 16 vCPUs (Intel Xeon).", "Our DFT code, r²SCAN single point with density of states (28 atoms, 30 k-points, 240-point k-mesh for the density of states): 43 s on 16 vCPUs (Intel Xeon).", "Our DFT code, r²SCAN+SOC single point with density of states (28 atoms, 30 k-points, 240-point k-mesh for the density of states): 3.8 min on 16 vCPUs (Intel Xeon).", "Together these used 3.9 vCPU-hours."]}}